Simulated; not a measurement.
{"title": "GeH₃SiH₃(g) + H* → SiH₃* + GeH₄(g), at a surface Ge atom on H-covered Ge(111)", "sort": "exchange with a surface group", "process": "epitaxy on Ge from the vapour, or its doping, pretreatment or contamination", "equation": "GeH₃SiH₃(g) + H* → SiH₃* + GeH₄(g)", "surface": "H-covered Ge(111): unreconstructed. Each dangling bond bears H. The site is a surface Ge atom. In the equation, * marks a group on the surface.", "molecules": ["germylsilane"], "series": [{"series": "exchange with a surface group, as the reaction changes (crystal: Ge; face: (111); cover of the other sites: H; at a surface Ge atom)", "what_changes": "the reaction", "here": "GeH₃SiH₃(g) + H* → SiH₃* + GeH₄(g)"}, {"series": "exchange with a surface group, as the crystal changes (reaction: GeH₃SiH₃(g) + H* → SiH₃* + GeH₄(g); face: (111); cover of the other sites: H)", "what_changes": "the crystal", "here": "Ge, at a surface Ge atom"}, {"series": "exchange with a surface group, as the face changes (reaction: GeH₃SiH₃(g) + H* → SiH₃* + GeH₄(g); crystal: Ge; cover of the other sites: H; at a surface Ge atom)", "what_changes": "the face", "here": "(111)"}], "method": {"slab": "The slab has 8 atomic layers, and was built at the bulk's r²SCAN+rVV10 lattice constants. Its lowest two layers are held, as is the underside's ending of H. The top's reconstruction and cover were chosen, and weren't tested against others. For this record DFT relaxed all but the 27 held atoms of the slab's 90 (Ge₇₂H₁₈), in a periodic cell of 12.00 by 12.00 Å at 120° (1.25 nm²) that is 32.5 Å high.", "dft": "Plane-wave PAW DFT in our DFT code, with a cutoff of 510 eV (around which the plane waves fade out), a 2×2 mesh of k-points shifted from Γ by 0.5 and 0.5 of a step, Gaussian smearing of 0.02 eV and a dipole correction. Each gas is one molecule in a box, at the same cutoff. Structures were converged on r²SCAN+rVV10's own forces, to 0.03 eV/Å unless a doubt says otherwise, by our optimiser, in which a learned potential only chooses the next point. Each energy is then a single point with a search for lower electronic states, magnetic ones included. The values in HSE06-D3(BJ), rev-vdW-DF2, RPBE and ωB97M-V are such single points on r²SCAN+rVV10's structures, and not those methods' own minima or saddles. RPBE has no dispersion term, so can put a state that dispersion binds, as it does a large adsorbed molecule, far too high.", "search": "Paths were searched with the potential PET-MAD (PET-MAD-S 1.6, learned from r²SCAN without spin), with D3(BJ) added. From 2 choices of reacting atoms it relaxed 112 poses with the bonds half made, tried to climb from 16 of them to saddles, and drove the bonds from 10 other starts, and found 6 paths, repeats included. The choices were of these sorts: the two bonds swap partners; the molecule's Si atom gives one of its own H atoms to the leaving group, and takes the surface's. 2 of the lowest paths were then tried in DFT. The record gives one that runs downhill from the gas if there is one, and otherwise the lowest, preferring those without side reactions. Each saddle has a negative curvature in DFT, and was followed down on both sides. A lower path, or another reaction altogether, may exist. Any barrier between the gas and the path's start wasn't searched for in DFT.", "clusters": "A value “on a cluster” is the slab's in ωB97M-V, plus the named method's less ωB97M-V's on H16Ge5Si, which is cut from each structure around the reacting atoms, with H on its 9 cut bonds. A gas is its own cluster. Those runs are our DFT code's, all-electron and scalar-relativistic, with the functionals in x2c-TZVPPall with added diffuse functions, and with no counterpoise correction. CCSD(T) is on restricted Hartree–Fock orbitals, with a frozen core and frozen natural orbitals, in x2c-TZVPPall, and MP2 adds the step to x2c-QZVPPall with diffuse functions, without extrapolating. Whatever the cluster leaves out, such as most of a molecule's binding by dispersion, stays the hybrid's. As a test of the cut, the change from r²SCAN+rVV10 to ωB97M-V in the barrier differs by 0.02 eV between cluster and slab, or 1% of that value.", "zero_point_terms": "They are harmonic, from the vibrations of 13 atoms at and around the reacting bonds, with all the others held. Each is for r²SCAN+rVV10's own states, and needn't suit a method whose value is between others.", "warnings": "The optimiser's points go through the program's interface for dynamics, which can warn of a trajectory's energy whenever the search jumps to an unrelated structure. A real change of electronic state at a given structure shows against its single point, and is then listed as a doubt."}, "known_errors": ["This sort of step hasn't been checked against measurements. Where 17 of our saddles' energies from the gas were set against experiments, mostly for small molecules on silicon and metals, r²SCAN+rVV10 was off by 0.38 eV on average (70% of their mean size), and too low in 16. On the same structures the error was 0.30 eV (55%) in rev-vdW-DF2, 0.28 eV (51%) in RPBE.", "In 94 random steps of this kind, a second search with two to four times the tries found a path more than 0.1 eV lower, or one with no barrier, in 6, where barriers averaged 1.0 eV. Six slower ones hadn't ended, and neither search can find a mechanism that wasn't among its routes.", "On our structures, mostly of non-metals, VASP's single points repeated 133 of r²SCAN+rVV10's barriers to 0.008 eV on average (1% of their mean size), and 159 reaction energies to 0.012 eV (1%). A finer k-mesh moved such values by under 0.01 eV on average (under 1%), and by 0.17 eV at most.", "Energies are electronic ones, extrapolated to no smearing, with no zero-point, thermal or entropy terms and no spin–orbit coupling. They hold for this slab and coverage, and the slab's size wasn't varied for this case."], "reacting_bonds": {"site_and_mechanism": "the two bonds swap partners", "bonds_to_form": ["Si92–Ge5", "Ge91–H89"], "bonds_to_break": ["Si92–Ge91", "Ge5–H89"]}, "outcome": "One saddle was found on the path.", "values": [{"quantity": "barrier", "definition": "The energy of the saddle less that of the path's start.", "eV": {"r²SCAN+rVV10": 2.12, "CCSD(T) on a cluster": 2.49, "HSE06-D3(BJ)": 2.13, "rev-vdW-DF2": 1.94, "RPBE": 2.18, "ωB97M-V": 2.55}, "agreement": "The slab's 4 methods with dispersion span 0.61 eV, or 29% of r²SCAN+rVV10's value.", "zero_point_term_to_add_eV": {"r²SCAN+rVV10": -0.06}}, {"quantity": "saddle's energy from the gas", "definition": "The energy of the saddle less that of the reactants apart. It's negative where the saddle lies below the gas's level.", "eV": {"r²SCAN+rVV10": 1.92, "CCSD(T) on a cluster": 2.22, "HSE06-D3(BJ)": 1.77, "rev-vdW-DF2": 1.73, "RPBE": 2.34, "ωB97M-V": 2.27}, "agreement": "The slab's 4 methods with dispersion agree on the sign, and span 0.54 eV, or 28% of r²SCAN+rVV10's value. RPBE, without dispersion, has the same sign as r²SCAN+rVV10.", "zero_point_term_to_add_eV": {"r²SCAN+rVV10": -0.03}}, {"quantity": "reverse barrier", "definition": "The energy of the saddle less that of the path's end.", "eV": {"r²SCAN+rVV10": 2.33, "CCSD(T) on a cluster": 2.73, "HSE06-D3(BJ)": 2.39, "rev-vdW-DF2": 2.17, "RPBE": 2.29, "ωB97M-V": 2.76}, "agreement": "The slab's 4 methods with dispersion span 0.59 eV, or 25% of r²SCAN+rVV10's value.", "zero_point_term_to_add_eV": {"r²SCAN+rVV10": -0.05}}, {"quantity": "largest rise", "definition": "Each method's own largest rise from one state to a later one, between the reactants and the products, among the states that it calculated. In r²SCAN+rVV10 it's from the path's start to the saddle.", "eV": {"r²SCAN+rVV10": 2.12, "CCSD(T) on a cluster": 2.49, "HSE06-D3(BJ)": 2.13, "rev-vdW-DF2": 1.94, "RPBE": 2.34, "ωB97M-V": 2.55}, "agreement": "The slab's 4 methods with dispersion span 0.61 eV, or 29% of r²SCAN+rVV10's value.", "zero_point_term_to_add_eV": {"r²SCAN+rVV10": -0.06}}, {"quantity": "adsorption energy", "definition": "The energy of the path's start less that of the reactants apart. It's negative where the gas binds, before it reacts. Only places near the reacting sites were searched.", "eV": {"r²SCAN+rVV10": -0.2, "CCSD(T) on a cluster": -0.27, "HSE06-D3(BJ)": -0.36, "rev-vdW-DF2": -0.21, "RPBE": 0.17, "ωB97M-V": -0.28}, "agreement": "The slab's 4 methods with dispersion agree on the sign, and span 0.16 eV, or 80% of r²SCAN+rVV10's value. RPBE, without dispersion, has the opposite sign to r²SCAN+rVV10.", "zero_point_term_to_add_eV": {"r²SCAN+rVV10": 0.02}}, {"quantity": "reaction energy", "definition": "The energy of the products apart less that of the reactants apart. It's negative where the step releases energy. The surface after was relaxed from this path's end, and may not be in its lowest form.", "eV": {"r²SCAN+rVV10": -0.26, "CCSD(T) on a cluster": -0.31, "HSE06-D3(BJ)": -0.37, "rev-vdW-DF2": -0.28, "RPBE": -0.06, "ωB97M-V": -0.29}, "agreement": "The slab's 4 methods with dispersion agree on the sign, and span 0.11 eV, or 42% of r²SCAN+rVV10's value. RPBE, without dispersion, has the same sign as r²SCAN+rVV10.", "zero_point_term_to_add_eV": {"r²SCAN+rVV10": -0.01}}, {"quantity": "reaction energy before anything leaves", "definition": "The energy of the path's end less that of the reactants apart.", "eV": {"r²SCAN+rVV10": -0.41, "CCSD(T) on a cluster": -0.51, "HSE06-D3(BJ)": -0.62, "rev-vdW-DF2": -0.44, "RPBE": 0.05, "ωB97M-V": -0.49}, "agreement": "The slab's 4 methods with dispersion agree on the sign, and span 0.21 eV, or 51% of r²SCAN+rVV10's value. RPBE, without dispersion, has the opposite sign to r²SCAN+rVV10.", "zero_point_term_to_add_eV": {"r²SCAN+rVV10": 0.01}}, {"quantity": "desorption energy of what leaves", "definition": "The energy of the products apart less that of the path's end. It includes the surface's relaxation afterwards, and no barrier to it was searched for.", "eV": {"r²SCAN+rVV10": 0.15, "CCSD(T) on a cluster": 0.2, "HSE06-D3(BJ)": 0.25, "rev-vdW-DF2": 0.16, "RPBE": -0.11, "ωB97M-V": 0.2}, "agreement": "The slab's 4 methods with dispersion agree on the sign, and span 0.10 eV, or 67% of r²SCAN+rVV10's value. RPBE, without dispersion, has the opposite sign to r²SCAN+rVV10.", "zero_point_term_to_add_eV": {"r²SCAN+rVV10": -0.03}}], "rate_constants": {"about": "log₁₀ of rates in s⁻¹ over one saddle at one site, by harmonic transition-state theory. Each takes its method's energies, and r²SCAN+rVV10's quantum vibrations of the atoms that the zero-point terms cover, with those under 50 cm⁻¹ raised to that. The spread is that of the methods with dispersion. It isn't the whole error, since tunnelling, other paths, anharmonic motion and the other atoms' entropy are left out. None is given where a barrier is too low for the theory, or from a molecule that the method binds by under 3kT. They haven't been checked against measurements, and aren't rates of growth or etching.", "tables": [{"of": "From the gas over the saddle. It's for a free site and an ideal gas at 1 Torr, and holds while adsorbed molecules mostly desorb again. None is given where they would mostly fill the site.", "rates": [{"celsius": 300, "log10_per_second": {"r²SCAN+rVV10": -14.7, "CCSD(T) on a cluster": -17.3, "HSE06-D3(BJ)": -13.4, "rev-vdW-DF2": -13.1, "RPBE": -18.4, "ωB97M-V": -17.8}, "spread_in_decades": 4.7}, {"celsius": 400, "log10_per_second": {"r²SCAN+rVV10": -12.1, "CCSD(T) on a cluster": -14.3, "HSE06-D3(BJ)": -11.0, "rev-vdW-DF2": -10.7, "RPBE": -15.3, "ωB97M-V": -14.7}, "spread_in_decades": 4.0}, {"celsius": 500, "log10_per_second": {"r²SCAN+rVV10": -10.2, "CCSD(T) on a cluster": -12.1, "HSE06-D3(BJ)": -9.2, "rev-vdW-DF2": -8.9, "RPBE": -12.9, "ωB97M-V": -12.4}, "spread_in_decades": 3.5}]}, {"of": "From the path's start over the saddle. The molecule can desorb instead, so this doesn't rank gases by how readily they react.", "rates": [{"celsius": 300, "log10_per_second": {"r²SCAN+rVV10": -5.6, "CCSD(T) on a cluster": -8.9, "HSE06-D3(BJ)": -5.7, "rev-vdW-DF2": -4.0, "RPBE": null, "ωB97M-V": -9.4}, "spread_in_decades": 5.4}, {"celsius": 400, "log10_per_second": {"r²SCAN+rVV10": -2.9, "CCSD(T) on a cluster": -5.7, "HSE06-D3(BJ)": -3.0, "rev-vdW-DF2": -1.5, "RPBE": null, "ωB97M-V": -6.1}, "spread_in_decades": 4.6}, {"celsius": 500, "log10_per_second": {"r²SCAN+rVV10": null, "CCSD(T) on a cluster": -3.3, "HSE06-D3(BJ)": -0.9, "rev-vdW-DF2": null, "RPBE": null, "ωB97M-V": -3.6}}]}, {"of": "Backwards from the path's end over the saddle. The molecule can desorb instead, so this doesn't rank gases by how readily they react.", "rates": [{"celsius": 300, "log10_per_second": {"r²SCAN+rVV10": null, "CCSD(T) on a cluster": -12.0, "HSE06-D3(BJ)": -9.0, "rev-vdW-DF2": null, "RPBE": null, "ωB97M-V": -12.3}}, {"celsius": 400, "log10_per_second": {"r²SCAN+rVV10": null, "CCSD(T) on a cluster": -8.5, "HSE06-D3(BJ)": -6.0, "rev-vdW-DF2": null, "RPBE": null, "ωB97M-V": -8.8}}, {"celsius": 500, "log10_per_second": {"r²SCAN+rVV10": null, "CCSD(T) on a cluster": null, "HSE06-D3(BJ)": -3.7, "rev-vdW-DF2": null, "RPBE": null, "ωB97M-V": null}}]}]}, "states": {"about": "All of these are r²SCAN+rVV10's, unless a key names another method. An atom's number is its place in the cell, and a bonded neighbour is any atom within about 1.3 times the sum of the covalent radii, which at a saddle can be a mere contact. Energies count from the surface before the step, with any arriving gas far away. An imaginary wavenumber is from DFT's curvature along a direction that the optimiser's model gave, so its size is a lower limit. Stiff vibrations are the harmonic ones above 1300 cm⁻¹, of the atoms around the reacting bonds alone. Bader's charges are left out where their basins were doubtful, and on a slab with covalent bonds between like atoms, where their signs can mislead. Löwdin's are on another scale, and are too positive by the electrons that their orbitals miss, as their mean shows. A slab's gap and edges are those of the whole thin slab at its k-points, surface states and underside included, so they aren't the material's own. Those points omit Γ, so they can overstate even the slab's gap, and serve only to compare states. Where a molecule has no bound empty level, its LUMO is a state of its box. The dipole is the whole cell's, and is positive where its positive end is on top.", "in_order": [{"state": "the surface before the step", "is": "a minimum", "lengths_Å": {"Ge5–H89": 1.54}, "stiff_vibrations_per_cm": [2036], "bonded_neighbours_Å": {"Ge5": "H89 1.54, Ge18 2.44, Ge14 2.44, Ge17 2.44", "H89": "Ge5 1.54"}, "loewdin_charges_e": {"Ge5": 0.1, "H89": -0.02, "mean of all atoms": 0.03}, "gap_eV": {"r²SCAN+rVV10": 1.32, "HSE06-D3(BJ)": 1.65}, "band_edges_from_the_vacuum_eV": {"r²SCAN+rVV10": {"highest_filled": -4.62, "lowest_empty": -3.3}, "HSE06-D3(BJ)": {"highest_filled": -4.78, "lowest_empty": -3.13}}, "dipole_e_Å": 0.01}, {"state": "the arriving gas", "is": "a molecule of GeSiH₆", "lengths_Å": {"Si92–Ge91": 2.36}, "stiff_vibrations_per_cm": [2136, 2145, 2146, 2218, 2227, 2227], "bonded_neighbours_Å": {"Ge91": "H96 1.52, H97 1.52, H98 1.52, Si92 2.36", "Si92": "H95 1.48, H93 1.48, H94 1.48, Ge91 2.36"}, "loewdin_charges_e": {"Ge91": 0.24, "Si92": 0.43, "mean of all atoms": 0.05}, "homo_lumo_gap_eV": {"r²SCAN+rVV10": 7.11, "HSE06-D3(BJ)": 7.27}}, {"state": "the path's start", "is": "a minimum", "energy_eV": -0.2, "lengths_Å": {"Si92–Ge5": 4.24, "Ge91–H89": 3.23, "Si92–Ge91": 2.37, "Ge5–H89": 1.54}, "stiff_vibrations_per_cm": [2057, 2129, 2141, 2141, 2211, 2219, 2228], "bonded_neighbours_Å": {"Ge5": "H89 1.54, Ge18 2.43, Ge17 2.44, Ge14 2.44", "H89": "Ge5 1.54", "Ge91": "H96 1.53, H98 1.53, H97 1.53, Si92 2.37", "Si92": "H95 1.48, H94 1.48, H93 1.49, Ge91 2.37"}, "loewdin_charges_e": {"Ge5": 0.1, "H89": -0.04, "Ge91": 0.23, "Si92": 0.41, "mean of all atoms": 0.03}, "gap_eV": {"r²SCAN+rVV10": 1.31, "HSE06-D3(BJ)": 1.65}, "dipole_e_Å": 0.01}, {"state": "the saddle", "is": "a saddle", "energy_eV": 1.92, "lengths_Å": {"Si92–Ge5": 2.86, "Ge91–H89": 1.92, "Si92–Ge91": 2.75, "Ge5–H89": 2.2}, "angles_deg": {"Ge91–Si92–Ge5": 93, "H89–Ge5–Si92": 34, "Si92–Ge91–H89": 35, "Ge5–H89–Ge91": 160}, "imaginary_wavenumber_per_cm": 970, "stiff_vibrations_per_cm": [1722, 2057, 2106, 2156, 2160, 2209, 2254], "bonded_neighbours_Å": {"Ge5": "Ge18 2.45, Ge14 2.45, Ge17 2.46, Si92 2.86", "H89": "Si92 1.61, Ge91 1.92", "Ge91": "H98 1.52, H97 1.52, H96 1.52, H89 1.92, Si92 2.75", "Si92": "H95 1.48, H94 1.48, H93 1.51, H89 1.61, Ge91 2.75, Ge5 2.86"}, "loewdin_charges_e": {"Ge5": -0.12, "H89": 0.03, "Ge91": 0.33, "Si92": 0.64, "mean of all atoms": 0.03}, "gap_eV": {"r²SCAN+rVV10": 1.3, "HSE06-D3(BJ)": 1.64}, "dipole_e_Å": 0.37}, {"state": "the path's end", "is": "a minimum", "energy_eV": -0.41, "lengths_Å": {"Si92–Ge5": 2.39, "Ge91–H89": 1.52, "Si92–Ge91": 5.19, "Ge5–H89": 5.34}, "stiff_vibrations_per_cm": [2152, 2162, 2165, 2165, 2204, 2212, 2214], "bonded_neighbours_Å": {"Ge5": "Si92 2.39, Ge14 2.44, Ge18 2.44, Ge17 2.45", "H89": "Ge91 1.52", "Ge91": "H98 1.52, H96 1.52, H97 1.52, H89 1.52", "Si92": "H94 1.49, H93 1.49, H95 1.49, Ge5 2.39"}, "loewdin_charges_e": {"Ge5": -0.03, "H89": -0.06, "Ge91": 0.36, "Si92": 0.42, "mean of all atoms": 0.03}, "gap_eV": {"r²SCAN+rVV10": 1.31, "HSE06-D3(BJ)": 1.65}, "dipole_e_Å": 0.02}, {"state": "the surface after the step", "is": "a minimum", "lengths_Å": {"Si92–Ge5": 2.39}, "stiff_vibrations_per_cm": [2205, 2214, 2215], "bonded_neighbours_Å": {"Ge5": "Si92 2.39, Ge14 2.44, Ge18 2.44, Ge17 2.45", "Si92": "H94 1.49, H93 1.49, H95 1.49, Ge5 2.39"}, "loewdin_charges_e": {"Ge5": -0.03, "Si92": 0.42, "mean of all atoms": 0.03}, "gap_eV": {"r²SCAN+rVV10": 1.31, "HSE06-D3(BJ)": 1.65}, "band_edges_from_the_vacuum_eV": {"r²SCAN+rVV10": {"highest_filled": -4.61, "lowest_empty": -3.29}, "HSE06-D3(BJ)": {"highest_filled": -4.77, "lowest_empty": -3.13}}, "dipole_e_Å": 0.02}, {"state": "the leaving gas", "is": "a molecule of GeH₄", "lengths_Å": {"Ge91–H89": 1.52}, "stiff_vibrations_per_cm": [2165, 2175, 2175, 2176], "bonded_neighbours_Å": {"H89": "Ge91 1.52", "Ge91": "H89 1.52, H96 1.52, H98 1.52, H97 1.52"}, "loewdin_charges_e": {"H89": -0.04, "Ge91": 0.39, "mean of all atoms": 0.04}, "homo_lumo_gap_eV": {"r²SCAN+rVV10": 8.49, "HSE06-D3(BJ)": 8.65}}]}, "structures": {"about": "Positions in Å of the reacting groups and the atoms that hold them, with the vacuum along +z. The slab is periodic in its plane, so two bonded atoms may be printed a cell apart. The minima and saddles are r²SCAN+rVV10's.", "the path's start": "Ge5 2.02 5.78 18.08; Ge14 2.01 3.46 17.33; Ge17 0.01 6.93 17.32; Ge18 4.02 6.93 17.30; H89 2.05 5.82 19.62; Ge91 2.83 4.31 22.37; Si92 0.63 5.11 22.03; H93 -0.20 4.75 23.20; H94 0.62 6.58 21.86; H95 0.03 4.49 20.82; H96 3.78 4.75 21.26; H97 3.38 4.83 23.69; H98 2.85 2.79 22.41", "the saddle": "Ge5 2.02 5.77 18.26; Ge14 2.00 3.50 17.33; Ge17 0.04 6.91 17.34; Ge18 3.98 6.91 17.33; H89 2.58 5.35 20.34; Ge91 3.53 4.61 21.84; Si92 1.13 5.65 20.97; H93 1.00 5.45 22.46; H94 0.84 7.08 20.77; H95 0.24 4.63 20.37; H96 4.78 4.40 20.99; H97 3.76 5.60 22.97; H98 2.93 3.31 22.34", "the path's end": "Ge5 2.01 5.76 18.13; Ge14 2.00 3.47 17.30; Ge17 0.02 6.92 17.32; Ge18 4.00 6.92 17.31; H89 5.89 3.59 21.11; Ge91 5.74 2.37 22.00; Si92 2.06 5.73 20.52; H93 3.25 6.46 21.02; H94 0.83 6.37 21.07; H95 2.12 4.32 21.00; H96 6.08 1.12 21.20; H97 6.68 2.49 23.19; H98 4.30 2.28 22.49"}, "run_times": ["relaxations with the learned potential PET-MAD and D3(BJ) (90 atoms): 14 s on 8 vCPUs (Intel Xeon).", "search for the step's paths with the learned potential PET-MAD and D3(BJ) (98 atoms): 2,822 s on 16 vCPUs (AMD EPYC).", "r²SCAN+rVV10 relaxation in our DFT code, with the learned potential PET-MAD choosing the steps, 4 runs (90 to 98 atoms): 102 to 622 s each on 16 vCPUs (AMD EPYC, Intel Xeon).", "r²SCAN+rVV10 single point in our DFT code, with a search for lower electronic states, 7 runs (90 to 98 atoms): 219 to 324 s each on 16 vCPUs (AMD EPYC, AMD EPYC 9755, Intel Xeon, Intel Xeon 6975P-C).", "r²SCAN+rVV10 relaxation of a molecule in our DFT code, with the learned potential PET-MAD choosing the steps, 2 runs (5 to 8 atoms): 19 to 62 s each on 8 vCPUs (AMD EPYC, Intel Xeon).", "r²SCAN+rVV10 single point of a molecule in our DFT code, with a search for lower electronic states, 2 runs (5 to 8 atoms): 16 to 21 s each on 8 vCPUs (AMD EPYC).", "r²SCAN+rVV10 search for saddles and their ends in our DFT code, with the learned potential PET-MAD choosing the steps (98 atoms): 1,804 s on 16 vCPUs (Intel Xeon).", "rev-vdW-DF2 single point of a molecule in our DFT code, with a search for lower electronic states, 2 runs (5 to 8 atoms): 13 to 23 s each on 8 vCPUs (AMD EPYC, Intel Xeon).", "RPBE single point of a molecule in our DFT code, with a search for lower electronic states, 2 runs (5 to 8 atoms): 8 to 13 s each on 8 vCPUs (AMD EPYC, Intel Xeon).", "HSE06-D3(BJ) single point of a molecule in our DFT code, with a search for lower electronic states, 2 runs (5 to 8 atoms): 20 to 26 s each on 8 vCPUs (AMD EPYC, Intel Xeon).", "ωB97M-V single point of a molecule in our DFT code, with a search for lower electronic states, 2 runs (5 to 8 atoms): 41 to 136 s each on 8 vCPUs (AMD EPYC, Intel Xeon).", "rev-vdW-DF2 single point in our DFT code, with a search for lower electronic states (90 atoms): 186 s on 16 vCPUs (Intel Xeon 6975P-C).", "RPBE single point in our DFT code, with a search for lower electronic states (90 atoms): 139 s on 16 vCPUs (Intel Xeon).", "HSE06-D3(BJ) single point in our DFT code, with a search for lower electronic states (90 atoms): 1,370 s on 16 vCPUs (Intel Xeon).", "a run of our DFT code that needed more memory (90 atoms): 2,350 s on 16 vCPUs (AMD EPYC 9755).", "ωB97M-V single point in our DFT code, with a search for lower electronic states (90 atoms): 4,627 s on 32 vCPUs (Intel Xeon).", "rev-vdW-DF2 single points on 4 structures in our DFT code, with a search for lower electronic states (98 atoms): 1,599 s on 16 vCPUs (Intel Xeon).", "RPBE single points on 4 structures in our DFT code, with a search for lower electronic states (98 atoms): 393 s on 16 vCPUs (AMD EPYC).", "HSE06-D3(BJ) single points on 4 structures in our DFT code, with a search for lower electronic states (98 atoms): 106 s on one H100.", "ωB97M-V single points on 4 structures in our DFT code, with a search for lower electronic states (98 atoms): 322 s on one H100.", "r²SCAN+rVV10 force constants by finite differences in our DFT code, 5 runs (90 to 98 atoms): 658 to 2,748 s each on 16 vCPUs (AMD EPYC, Intel Xeon).", "r²SCAN+rVV10 force constants by finite differences in our DFT code, 2 runs (5 to 8 atoms): 68 to 204 s each on 8 vCPUs (AMD EPYC, Intel Xeon).", "single points of a molecule or a capped cluster in HSE06-D3(BJ), ωB97M-V, r²SCAN+rVV10, in a triple-zeta basis, in our DFT code, 7 runs (5 to 22 atoms): 7 to 56 s each on 8 vCPUs (AMD EPYC, Intel Xeon).", "CCSD(T) of a molecule or a capped cluster in a triple-zeta basis, with MP2 in a quadruple-zeta one, in our DFT code, 2 runs (14 to 17 atoms): 63 to 81 s each on 16 vCPUs (AMD EPYC, Intel Xeon 6975P-C).", "CCSD(T) of a molecule or a capped cluster in a triple-zeta basis, with MP2 in a quadruple-zeta one, in our DFT code, 2 runs (5 to 8 atoms): 15 to 19 s each on 8 vCPUs (AMD EPYC, Intel Xeon).", "CCSD(T) of a molecule or a capped cluster in a triple-zeta basis, with MP2 in a quadruple-zeta one, in our DFT code, 3 runs (22 atoms): 57 to 183 s each on 32 vCPUs (AMD EPYC, Intel Xeon, Intel Xeon 6975P-C)."]}